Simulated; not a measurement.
{"formula": "RbLiWS4", "space_group": "P2_1/m", "property": "Bader charges", "method": {"name": "r²SCAN+rVV10, with Bader's analysis of the density", "program": "our DFT code", "known_error": "In our tests on over 100 crystals, our DFT code's and VASP's mean charges of an element differed by 0.01 e in the median, and by about 0.3 e at most, in perchlorates, where our DFT code's match a calculation with all the electrons."}, "notes": ["Sites are numbered by element in the order of the structure's list, and are given only where an element's atoms differ by 0.05 e or more.", "A Bader charge is not an oxidation state: in a salt it's usually smaller, and in an alloy it also counts how the atoms share the space.", "Our own script averages the atoms' charges, and gives any maximum of the density on a bond between two like atoms of a non-metal or metalloid to those atoms.", "The values leave out spin–orbit coupling.", "The remaining notes are on the crystal's structure and ground state.", "The gap in r²SCAN+rVV10 is typically 20 to 30% too narrow, by our tests."], "values": {"mean_charges_e": {"Rb": 0.86, "Li": 0.89, "W": 1.8, "S": -0.89}, "charges_of_unlike_sites_e": {"S1": -0.97, "S2": -0.85, "S3": -0.86}, "mean_basin_volumes_Å3": {"Rb": 28.4, "Li": 3.9, "W": 15.0, "S": 34.6}}, "structure": {"cell": {"a": 5.948, "b": 7.147, "c": 9.2, "beta": 108.26}, "sites": [["Rb", "2e", 0.2015, 0.25, 0.3942], ["Li", "2e", 0.1893, 0.25, 0.8479], ["W", "2e", 0.6646, 0.25, 0.7992], ["S", "2e", 0.8295, 0.25, 0.6144], ["S", "2e", 0.9455, 0.25, 1.0184], ["S", "4f", 0.4388, 0.0035, 0.7808]], "relaxed_in": "r²SCAN+rVV10", "starting_structure": "a calculated one from the Alexandria database"}, "ground_state": {"method": "r²SCAN+rVV10", "program": "our DFT code", "energy_above_hull_meV_per_atom": 62, "magnetic_order": "none"}, "run_times": {"this_property": ["Our DFT code, r²SCAN+rVV10 single point with Bader charges (14 atoms, 120 k-points): 14 s on 16 vCPUs (Intel Xeon)."]}}